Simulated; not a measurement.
{"formula": "Ge2SeS", "space_group": "Pmc2_1", "property": "point defect", "of": {"defect": "S on Se's site"}, "method": {"name": "DD-RSH-CAM supercell at one k-point, with the atoms held where r²SCAN+rVV10 left them after a search in PBEsol, and corrected for its size", "program": "VASP 6.6.1, with our DFT code for the band gap and the permittivities, and pydefect 0.10.1 for the correction", "known_error": "This sort of defect wasn't checked systematically, but donors' levels deeper than 0.1 eV were 0.4 eV from measured ones on average, and anion vacancies' 0.2 eV."}, "notes": ["Charges from +2 to −2 were calculated, in a supercell of 48 atoms whose images lie 9.7 Å apart. There, at one mean-value k-point, away from Γ, VASP relaxed 14 defect structures with PBEsol, and then, with r²SCAN+rVV10, the best at each charge that the defect held. A relaxation stops, often at its first step in the second functional, once it is predicted to gain under 4 meV more in the first or 8 meV in the second, and that gain is counted. One that runs out of steps may have up to 50 meV left. The size correction (after Kumagai and Oba) uses a static permittivity of 17 to 22 by axis.", "An electron that might trap itself beside it wasn't sought. Only the nearest neighbours are listed, so longer bonds may be left out.", "The remaining notes are on the crystal's structure and ground state.", "The gap in r²SCAN+rVV10 is typically 20 to 30% too narrow, by our tests."], "values": {"host_band_gap_eV": 1.51, "stable_charges": [0], "transition_levels": []}, "structure": {"cell": {"a": 3.703, "b": 4.499, "c": 10.748}, "sites": [["Ge", "2a", 0, 0.1086, 0], ["Ge", "2b", 0.5, 0.3558, 0.2485], ["Se", "2a", 0, 0.2617, 0.7685], ["S", "2b", 0.5, 0.2392, 0.4682]], "relaxed_in": "r²SCAN+rVV10", "starting_structure": "a calculated one from the Materials Project"}, "ground_state": {"method": "r²SCAN+rVV10", "program": "our DFT code", "energy_above_hull_meV_per_atom": 31, "magnetic_order": "none"}, "notes_on_the_results": {"notes": ["VASP then ran DD-RSH-CAM on one of the defect's structures and on the perfect cell, with the atoms held. Those are the states that were stable in r²SCAN or might become so, and the hybrid hasn't tested any other charge. The valence-band top is the perfect cell's highest level, moved by r²SCAN's step from its k-point to the true top, and the gap of 1.5 eV is DD-RSH-CAM's by our DFT code. DD-RSH-CAM's share of exact exchange falls from 100% at short range to 8% at long range, which is the inverse of the crystal's electronic permittivity, and is half way between at 0.4 Å.", "The defect is neutral at every Fermi level, with no level found in the gap. No positive state was found to be stable in the gap. No negative state was found to be stable in the gap.", "Counting from the valence-band top, the study from r²SCAN+rVV10's energies, in HSE06's gap of 1.6 eV, has no level in the gap.", "At a charge of 0, it has 3 Ge at 2.42 Å, where Se had 3 Ge at 2.54 to 2.58 Å."]}, "run_times": {"this_property": ["Our DFT code, r²SCAN DFPT permittivity and Born charges with their ground state (8 atoms, 120 k-points, 360-point k-mesh for the density and further k-points of its own for the field's response): 6.0 min on 4 vCPUs (Intel Xeon Platinum 8488C).", "Our DFT code, RPA@r²SCAN dielectric matrix at one q-point with its ground state (8 atoms, 4 k-points, 747 empty bands, 150 eV screening cutoff): 17 s on 16 vCPUs (AMD EPYC).", "Our DFT code, DD-RSH-CAM single point (8 atoms, 96 k-points): 99 s on 16 vCPUs (AMD EPYC).", "Our DFT code, DD-RSH-CAM's screened stand-in single point with band energies (8 atoms, 96 k-points, bands at 4 k-points): 2.3 min on 16 vCPUs (AMD EPYC).", "Our DFT code, r²SCAN single point, 2 runs (8 atoms): 10 s (60 k-points) and 10 s (210 k-points) on 4 vCPUs (Intel Xeon 6975P-C).", "Our DFT code, r²SCAN single point with band energies, 5 runs (8 atoms): from 6 s (60 k-points, bands at 10 k-points) to 17 s (60 k-points, bands at 84 k-points) on 4 vCPUs, summing to 50 s.", "Our DFT code, HSE06 single point with band energies (8 atoms, 96 k-points, bands at 4 k-points): 69 s on 16 vCPUs (AMD EPYC).", "Our DFT code, r²SCAN DFPT Γ-point phonons, permittivity and Born charges with their ground state (8 atoms, 120 k-points, 360-point k-mesh for the density and further k-points of its own for the field's response): 1.8 min on 16 vCPUs (AMD EPYC).", "pydefect, finite-size charge corrections, 15 runs: 2 s each on 4 vCPUs (AMD EPYC), summing to 30 s.", "Its runs, timed or not, include those on the perfect crystal, and the semilocal search for the defect's structures."]}}